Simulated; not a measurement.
{"formula": "TiPd3Au", "space_group": "P-1", "property": "relaxed structure and formation energy", "method": {"name": "r²SCAN", "program": "dft", "known_error": "On alloys and other crystals with few anions or none in our tests, it missed measured formation enthalpies by 0.05 eV per atom and volumes by 1.5% on average. Its competing phases and elements may have used any of our builds. Put on one zero, their energies agreed within 0.13 meV per atom in nine of ten, but about one magnetic run in fifty ended in another state."}, "notes": ["A learned potential took the relaxation's first steps, and DFT finished it. No distortion of lower symmetry was looked for, except any that an order of spins or orbitals brings, so the crystal may be unstable against one.", "The values with spin–orbit coupling rest on a further run, with no atom moved. All the others leave it out.", "The hull is built from a list of measured and predicted phases of these elements, in the same method. Most of those were relaxed by a learned potential and then loosely by DFT, which in a few left the potential's cell as it was.", "In our tests the cohesive energies of 22 transition metals missed by 0.4 eV per atom on average, and a compound carries its elements' errors in proportion.", "The states at the Fermi level are averaged over about 0.1 eV.", "A label such as Pd1 counts that element's sites, in the structure's order.", "The formation energy is relative to ω-Ti (lower in r²SCAN than its usual form), fcc Pd (ferromagnetic in r²SCAN, unlike the real metal; the moments lower that metal by about 10 meV per Pd atom) and fcc Au.", "Our list of phases has no other structure of this formula, so none was compared."], "values": {"formation_energy_eV_per_atom": -0.475, "energy_above_hull_meV_per_atom": 62, "cohesive_energy_eV_per_atom": 4.56, "band_gap_eV": 0.0, "states_at_fermi_level_per_eV_per_atom": 0.44, "unenhanced_sommerfeld_coefficient_mJ_per_K2_per_mol_of_atoms": 1.03, "density_g_per_cm3": 12.16, "volume_Å3_per_atom": 15.41, "magnetic_order": "none", "formation_energy_with_spin_orbit_eV_per_atom": -0.484, "band_gap_with_spin_orbit_eV": 0.0, "states_at_fermi_level_with_spin_orbit_per_eV_per_atom": 0.44, "dimensions_of_bonding": 3, "is_polar": false, "nearest_neighbours_Å": {"Ti–Pd": 2.55, "Pd–Au": 2.72, "Pd–Pd": 2.73}, "neighbours": {"Ti": "8 Pd at 2.55 to 2.82 Å, 3 Au (1 at 2.79, 1 at 2.81 and 1 at 2.84 Å) and 1 Ti at 3.19 Å", "Pd1": "2 Ti at 2.73 Å, 8 Pd at 2.77 to 2.89 Å and 2 Au at 2.83 Å [cuboctahedron]", "Pd2": "6 Pd (2 at 2.73, 2 at 2.78 and 2 at 2.94 Å), 4 Au (2 at 2.76 and 2 at 2.85 Å) and 2 Ti at 2.82 Å [cuboctahedron]", "Pd3": "2 Au at 2.72 and 2.83 Å, 6 Pd at 2.73 to 2.87 Å and 4 Ti (1 at 2.74, 1 at 2.77 and 2 at 2.80 Å) [cuboctahedron]", "Pd4": "2 Ti at 2.55 and 2.66 Å, 7 Pd at 2.76 to 2.94 Å and 3 Au (1 at 2.77, 1 at 2.79 and 1 at 2.94 Å) [cuboctahedron]", "Au": "8 Pd at 2.72 to 2.94 Å, 3 Ti (1 at 2.79, 1 at 2.81 and 1 at 2.84 Å) and 1 Au at 2.81 Å [cuboctahedron]"}, "lowest_mixture_of_other_formulas": [{"formula": "TiPd3Au2", "space_group": "Cmmm", "share_of_atoms": 0.6, "formation_energy_eV_per_atom": -0.456, "structure_is_from": "Alexandria"}, {"formula": "TiPd3", "space_group": "P6_3/mmc", "share_of_atoms": 0.4, "formation_energy_eV_per_atom": -0.658, "structure_is_from": "the Materials Project"}], "energy_above_that_mixture_meV_per_atom": 62}, "structure": {"cell": {"a": 4.862, "b": 5.554, "c": 6.249, "alpha": 77.87, "beta": 74.12, "gamma": 73.65}, "sites": [["Ti", "2i", 0.228, 0.2709, 0.6057], ["Pd", "1a", 0, 0, 0], ["Pd", "1c", 0, 0.5, 0], ["Pd", "2i", 0.1878, 0.7848, 0.6022], ["Pd", "2i", 0.41, 0.0893, 0.2162], ["Au", "2i", 0.3866, 0.5947, 0.2064]], "relaxed_in": "r²SCAN", "before_relaxation": {"source": "a calculated one from the Alexandria database", "space_group": "P-1", "cell": {"a": 4.902, "b": 5.608, "c": 6.299, "alpha": 77.83, "beta": 74.2, "gamma": 73.77}, "sites": [["Ti", "2i", 0.2266, 0.2709, 0.6059], ["Pd", "1a", 0, 0, 0], ["Pd", "1c", 0, 0.5, 0], ["Pd", "2i", 0.1882, 0.7844, 0.6019], ["Pd", "2i", 0.4096, 0.0893, 0.2163], ["Au", "2i", 0.3869, 0.5947, 0.2068]]}}, "notes_on_the_results": {"notes": ["No lower state came from starting with parallel or opposed spins."]}, "run_times": {"relaxation_and_ground_state": ["The learned potential PET-MAD, first guess at the structure, which DFT may not use (10 atoms): 11 s on 4 vCPUs (AMD EPYC).", "r²SCAN single point (10 atoms, 60 k-points, spin-polarised): 30 s on 4 vCPUs (Intel Xeon).", "r²SCAN single point, 13 runs: from 7 s (10 atoms, 240 k-points, light settings) to 60 s (20 atoms, 120 k-points, spin-polarised, light settings) on 16 vCPUs, summing to 4.1 min.", "r²SCAN relaxation (10 atoms, 240 k-points, 5 steps): 10 s on 16 vCPUs (AMD EPYC).", "r²SCAN single point with band energies (10 atoms, 288 k-points, bands at 742 k-points): 22 s on 16 vCPUs (AMD EPYC).", "r²SCAN single point with density of states (10 atoms, 120 k-points, 960-point k-mesh for the density of states): 12 s on 16 vCPUs (AMD EPYC).", "r²SCAN+SOC single point with density of states (10 atoms, 120 k-points, 960-point k-mesh for the density of states): 52 s on 16 vCPUs (AMD EPYC).", "Together these used 94 vCPU-minutes."]}}